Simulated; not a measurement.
{"formula": "Y2Mo4O15", "space_group": "P2_1/c", "property": "the band gap in LAK, TASK, mTASK or HLE17, semilocal stand-ins for a hybrid", "method": {"name": "a meta-GGA made for gaps, starting from the crystal as relaxed in r²SCAN", "program": "VASP 6.6.1", "settings": {"functional": "LAK"}, "run_in": "LAK", "in_general": "Each meta-GGA is self-consistent on the ground state's structure and magnetic order, without spin–orbit coupling. Against measured gaps, our mean signed errors for s–p semiconductors and for insulators over 4.5 eV were: TASK +0.1 and −0.5 eV, mTASK +0.4 and +0.5, LAK −0.2 and −2.4, HLE17 −0.3 and −1.7, and r²SCAN −0.6 and −2.5. All were low for oxides with empty d shells, and TASK averaged −0.7 in oxides and fluorides. VASP gives the levels, and our own scripts find the band edges. Any check in GPAW calls Libxc through a wrapper of our own for LAK and HLE17, and makes some of its PAW files afresh."}, "values": {"band_gap_in_LAK_in_eV": 3.82, "excess_of_the_least_direct_gap_over_the_band_gap_in_LAK_in_eV": 0.07}, "structure": {"cell": {"a": 6.818, "b": 9.605, "c": 10.587, "beta": 105.27}, "sites": [["Y", "4e", 0.2892, 0.0231, 0.7246], ["Mo", "4e", 0.1196, 0.0962, 0.1551], ["Mo", "4e", 0.4195, 0.7435, 0.9893], ["O", "2a", 0, 0, 0], ["O", "4e", 0.0523, 0.0292, 0.2914], ["O", "4e", 0.1108, 0.2227, 0.6461], ["O", "4e", 0.2557, 0.6352, 0.3843], ["O", "4e", 0.2814, 0.6529, 0.0821], ["O", "4e", 0.3767, 0.0567, 0.1812], ["O", "4e", 0.3802, 0.168, 0.9006], ["O", "4e", 0.4791, 0.1266, 0.6039]], "relaxed_in": "r²SCAN", "starting_structure": "a measured one from the Crystallography Open Database"}, "notes_on_the_results": {"notes": ["Band gap in LAK, by VASP, on the structure that r²SCAN gave: 3.82 eV, indirect, from the zone-boundary point k = (0.5, 0, 0) to Γ. The least direct gap is 3.89 eV, at the zone-boundary point k = (0.5, 0, 0). Here k is in the reciprocal axes of the conventional cell.", "Band gap in r²SCAN itself, by our DFT code in the ground state: 3.76 eV, indirect, from the zone-boundary point k = (0.5, 0, 0) to Γ."]}, "run_times": {"this_calculation": ["VASP, LAK ground state and band-edge search (42 atoms, 20 k-points): 44 min on 16 vCPUs (AMD EPYC)."]}}